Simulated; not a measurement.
{"material": "amorphous SnO₂", "defect": "P in place of Sn", "method": "These results are calculated by density functional theory, in the hybrid HSE06 unless a key names another functional. The film is modelled by 6 periodic cells, with no surface, which were chosen from 8 for a low energy and a wide gap. First the learned potential PET-MAD-S 1.6 quenched them from the melt at about 60 K/ps, with springs to keep hot anions from pairing. r²SCAN then aged each by keeping whichever of over 100 local disturbances lowered it, and r²SCAN+rVV10 relaxed it to zero stress. Plain r²SCAN then relaxed its atoms once more. Each site is a random Sn atom of a cell. The film only relaxes about the defect, and isn't melted or annealed with it, so an impurity that was there during growth may be bonded otherwise. Our plane-wave PAW DFT code relaxed each charge at fixed volume and spin, first in r²SCAN (500 eV) from distorted starts and from the neighbouring charges' structures, and then in HSE06 (450 eV) from the best of those, at the k-point (¼, ¼, ¼), with Γ too for the band edges. Spin–orbit coupling and zero-point motion are left out. Charged cells have Kumagai and Oba's correction, and vertical levels that of Gake et al., both in our own code, with the film's dielectric constants from perturbation theory in r²SCAN, at Γ in one to three of its cells.", "known_error": "In our tests, mostly on vacancies, H and main-group guests in oxides and nitrides, a site's thermodynamic level in HSE06 moved by 0.05 eV in VASP at the same structures (root mean square), by 0.2 in a cell four times as large, and by 0.2 with 60% more starts, which moved a mean of six sites by 0.1. Most hardly moved, and a few by 1 eV or more. Those starts moved HSE06's vertical levels by 0.4 eV, and formation energies in both HSE06 and r²SCAN by 0.2, apart from two sites in Si₃N₄. Where we compared them, HSE06's gaps of such cells lay from about 1.5 eV under measured ones (SiO₂ and AlN) to about 1 over (Nb₂O₅), so whether a level near an edge is in a real film's gap isn't settled.", "check_against_measurements": "In HSE06, eleven vertical levels in amorphous oxides were 0.9 eV from measured absorption, photoemission and detrapping energies (root mean square), which misses our bar of 0.6, though an absorption also has the attraction that these leave out. The error in a change was 1.2 eV, against 2.1 for predicting none. HSE06's thermodynamic levels in two silicate glasses failed against redox potentials in melts: under 80% of pairs were in order, and changes were worse than predicting none. A melt compensates each charge and these cells don't, and the errors follow the defect's charge, by about 1 eV for each unit.", "definitions": "A level is the Fermi level at which two relaxed charges are equal in energy, whatever barrier lies between them. A vertical level keeps the atoms of its first charge, and has no attraction between electron and hole. Each method's edges are its own highest filled and lowest empty levels of the same cell with nothing added. They can be tail states, and they and the film's own traps can lie on the miscoordinated atoms that a fast quench leaves. U is the level at which a charge gains an electron less that at which it loses one. It is given only at sites where every carrier is on or beside the defect, and the spin on the P changes in both steps with no bond between anions made or broken, so its mean needn't be the difference of the mean levels. A carrier counts as spread if under about half of it lies in a sphere of 15 atoms' volume. So small a cell can't hold a shallow, hydrogen-like state. A state with no unpaired electron is spin-restricted. Each method has its own state of each charge, which is the lowest that it found, except that one with a spread carrier has to be 0.7 eV lower to count, and one with a carrier trapped elsewhere 0.5 eV. Charges that weren't tried can be lower, as the film itself can trap further carriers. A bond is any contact within 0.45 Å of the covalent radii's sum that no third atom bridges at over 80°. Formation energies have the Fermi level at the method's own valence edge, and exchange atoms with black P and grey Sn. They leave out what the glass itself gained, where undoing the defect shows a gain. If the P held all the change, its formal valence would be the charge plus 4. An atom's spin or share is that in its Voronoi cell.", "charges_tried": ["+1", "0", "−1"], "site": "1 of 6", "place_angstrom": [0.69, 6.99, 0.25], "bonds_of_the_Sn_that_was_there_in_r2scan": "O at 2.02, O at 2.02, O at 2.02, O at 2.07, O at 2.18, O at 2.33 Å", "the_host_cells_atoms_by_number_of_bonds_in_r2scan": {"O": {"2": 5, "3": 62, "4": 3}, "Sn": {"5": 4, "6": 29, "7": 2}}, "structure_before_relaxing_made_from_the_r2scan_host": {"lattice_angstrom": [[10.602, -0.053, 0.239], [-0.054, 11.12, -0.264], [0.242, -0.263, 10.924]], "positions_angstrom": {"O1": [1.65, 2.74, 5.68], "O2": [2.66, 5.49, 4.96], "O3": [7.41, 0.37, 5.89], "O4": [7.92, 1.94, 10.71], "O5": [7.89, 7.02, 9.37], "O6": [4.14, 10.23, 9.63], "O7": [2.91, 3.25, 3.35], "O8": [1.44, 6.96, 2.18], "O9": [3.65, 5.37, 1.95], "O10": [7.03, 9.07, 6.51], "O11": [3.47, 8.07, 3.47], "O12": [10.65, 2.33, 10.8], "O13": [3.92, 4.09, 7.29], "O14": [6.04, 5.16, 8.95], "O15": [4.78, 7.56, 8.81], "O16": [5.11, 10.48, 3.61], "O17": [9.92, 7.52, 5.98], "O18": [1.2, 3.6, 8.35], "O19": [5.1, 0.08, 7.73], "O20": [2.6, 2.43, 0.7], "O21": [1.76, 8.04, 5.67], "O22": [6.8, 9.24, 9.36], "O23": [4.66, 9.25, 1.39], "O24": [6.0, 4.23, 0.2], "O25": [6.29, 0.24, 0.86], "O26": [1.23, 9.69, 3.37], "O27": [10.28, 8.67, 0.26], "O28": [3.11, 0.75, 3.04], "O29": [4.24, 9.07, 6.22], "O30": [2.21, -0.26, 6.39], "O31": [0.73, 4.78, 10.64], "O32": [10.18, 0.69, 7.74], "O33": [8.98, 3.09, 8.54], "O34": [6.59, 1.6, 3.68], "O35": [6.72, 6.08, 1.84], "O36": [3.02, 1.63, 8.25], "O37": [5.17, 6.5, 6.67], "O38": [0.28, 1.32, 3.95], "O39": [4.67, 1.36, 5.63], "O40": [7.97, 6.03, 4.22], "O41": [9.54, 6.23, 1.57], "O42": [0.48, 0.4, 1.63], "O43": [7.64, 8.59, 0.93], "O44": [5.81, 3.66, 4.88], "O45": [5.17, 2.55, 1.91], "O46": [4.93, 7.05, 0.31], "O47": [6.6, 2.84, 7.31], "O48": [5.47, 1.95, 9.53], "O49": [8.61, 4.67, 10.46], "O50": [2.73, 6.84, 10.25], "O51": [7.82, 0.35, 8.64], "O52": [9.52, 8.58, 3.3], "O53": [3.47, 4.07, 9.98], "O54": [8.45, 3.22, 2.33], "O55": [2.49, 6.27, 7.48], "O56": [9.6, 10.63, 10.35], "O57": [7.67, 5.95, 6.82], "O58": [8.22, 11.07, 2.39], "O59": [10.66, 5.15, 7.08], "O60": [10.64, 6.65, 9.26], "O61": [1.75, 9.07, 8.59], "O62": [0.66, 3.79, 2.19], "O63": [6.53, 8.31, 3.24], "O64": [2.26, 9.52, 0.71], "O65": [1.62, 0.42, 9.66], "O66": [8.85, 3.56, 5.44], "O67": [9.93, 10.46, 5.32], "O68": [9.52, 8.97, 8.14], "O69": [0.2, 5.81, 4.02], "O70": [4.99, 6.31, 4.19], "Sn71": [1.95, 5.13, 3.09], "Sn72": [6.92, 5.88, 10.75], "Sn73": [9.34, 5.52, 5.63], "Sn74": [7.15, 1.9, 1.73], "Sn75": [8.64, 10.34, 6.86], "Sn76": [3.64, 7.3, 5.5], "Sn77": [6.51, 9.97, 2.09], "Sn78": [0.96, 10.14, 10.61], "Sn79": [3.13, 9.88, 2.65], "Sn80": [7.07, 3.28, 9.33], "Sn81": [10.19, 4.69, 9.04], "Sn82": [4.15, 3.81, 0.77], "Sn83": [4.93, 7.07, 2.36], "Sn84": [4.71, 2.22, 7.49], "Sn85": [6.59, 7.56, 7.84], "Sn86": [0.79, 0.98, 5.91], "Sn87": [2.92, 10.64, 7.94], "Sn88": [4.02, 8.39, 10.51], "Sn89": [3.98, 5.65, 8.75], "Sn90": [5.54, 10.44, 5.61], "Sn91": [6.33, 5.49, 5.34], "Sn92": [4.56, 2.13, 3.8], "Sn93": [0.55, 7.86, 4.03], "Sn94": [9.67, 4.19, 1.18], "Sn95": [8.71, 8.8, 10.06], "Sn96": [9.99, 10.62, 3.24], "Sn97": [6.08, -0.03, 9.67], "Sn98": [1.54, 1.96, 2.46], "Sn99": [2.0, 2.49, 9.81], "Sn100": [9.46, 1.25, 9.55], "Sn101": [8.16, 7.27, 2.6], "Sn102": [7.34, 2.36, 5.42], "Sn103": [2.0, 4.42, 6.6], "Sn104": [0.64, 7.77, 7.4], "P105": [0.69, 6.99, 0.25]}}, "gap_in_hse06_ev": 2.41, "gap_in_r2scan_ev": 1.31, "levels": [{"charges": "+1/0", "above_valence_edge_in_hse06_ev": null, "below_conduction_edge_in_hse06_ev": null, "notes_on_hse06": ["Here there is no value, as a carrier is spread over the cell at charge 0."]}, {"charges": "0/−1", "above_valence_edge_in_hse06_ev": null, "below_conduction_edge_in_hse06_ev": null, "notes_on_hse06": ["Here there is no value, as a carrier is spread over the cell at charge 0 and −1."]}], "gained_by_the_glass_itself_in_hse06_ev": 0.04, "states_in_hse06": [{"charge": "+1", "unpaired_electrons": 0, "lowest_of_the_charges_tried_at_fermi_levels": "throughout the gap", "formation_energy_in_r2scan_ev": -3.07, "correction_included_in_hse06_ev": -0.11, "bonds_of_the_added_P": "O at 1.54, O at 1.55, O at 1.56, O at 1.58 Å", "unpaired_electrons_tried_in_either_method": [0], "starts": {"HSE06": 1, "r²SCAN": 7}, "largest_force_ev_per_angstrom": 0.036, "relaxed_positions_of_atoms_that_moved_over_0.15_angstrom": {"O1": [1.88, 2.54, 5.81], "O5": [7.74, 6.99, 9.41], "O6": [4.19, 10.1, 9.52], "O8": [1.47, 6.89, 1.66], "O12": [10.63, 2.83, 10.69], "O13": [3.87, 3.89, 7.28], "O14": [6.1, 4.99, 8.96], "O27": [10.7, 8.22, 0.22], "O31": [0.72, 5.39, 10.64], "O36": [3.05, 1.33, 8.46], "O37": [5.16, 6.34, 6.71], "O40": [7.99, 6.28, 4.28], "O41": [9.46, 6.18, 1.77], "O44": [5.57, 3.67, 4.9], "O50": [2.54, 7.0, 10.25], "O51": [7.93, 0.29, 8.74], "O56": [9.62, 10.36, 10.5], "O57": [7.67, 6.11, 6.82], "O59": [10.59, 4.78, 6.84], "O60": [10.32, 6.59, 8.83], "O61": [1.71, 9.23, 8.62], "O64": [2.38, 9.72, 0.66], "O65": [1.02, 0.68, 9.77], "O66": [8.18, 3.98, 5.35], "O67": [10.01, 10.33, 5.31], "O69": [0.3, 6.18, 3.96], "O70": [5.09, 6.43, 4.28], "Sn71": [1.88, 5.25, 3.0], "Sn73": [9.36, 5.69, 5.62], "Sn84": [4.65, 2.07, 7.54], "Sn87": [3.18, 10.35, 7.71], "Sn89": [4.14, 5.48, 8.54], "Sn93": [0.44, 8.19, 4.26], "Sn94": [9.6, 4.34, 1.21], "Sn100": [9.63, 1.2, 9.63], "Sn102": [7.11, 2.34, 5.43], "Sn104": [0.58, 7.92, 7.46], "P105": [1.03, 7.01, 0.2]}}, {"charge": "0", "unpaired_electrons": 1, "carriers": "some spread over the cell", "bonds_of_the_added_P": "O at 1.53, O at 1.55, O at 1.56, O at 1.58 Å", "atoms_with_most_spin": [{"atom": "Sn90", "spin": 0.03, "from_the_added_atom_angstrom": 7.8, "bonds": "O at 2.01, O at 2.07, O at 2.08, O at 2.11, O at 2.14, O at 2.25 Å"}], "unpaired_electrons_tried_in_either_method": [1], "starts": {"HSE06": 2, "r²SCAN": 16}, "largest_force_ev_per_angstrom": 0.006, "relaxed_positions_of_atoms_that_moved_over_0.15_angstrom": {"O1": [1.89, 2.55, 5.8], "O5": [7.75, 6.99, 9.42], "O6": [4.2, 10.11, 9.52], "O8": [1.47, 6.9, 1.66], "O12": [10.63, 2.84, 10.69], "O13": [3.87, 3.89, 7.28], "O14": [6.1, 4.99, 8.96], "O19": [5.23, 0.01, 7.69], "O21": [1.78, 8.1, 5.82], "O27": [10.7, 8.22, 0.22], "O30": [2.31, -0.33, 6.3], "O31": [0.73, 5.39, 10.64], "O36": [3.06, 1.33, 8.45], "O37": [5.15, 6.33, 6.71], "O40": [7.99, 6.29, 4.29], "O41": [9.46, 6.19, 1.77], "O44": [5.57, 3.66, 4.9], "O50": [2.53, 7.0, 10.24], "O51": [7.94, 0.29, 8.73], "O56": [9.62, 10.37, 10.5], "O59": [10.59, 4.77, 6.83], "O60": [10.31, 6.57, 8.84], "O61": [1.72, 9.24, 8.63], "O64": [2.38, 9.73, 0.66], "O65": [1.02, 0.69, 9.76], "O66": [8.19, 3.98, 5.34], "O67": [10.03, 10.3, 5.3], "O69": [0.3, 6.21, 3.96], "O70": [5.1, 6.42, 4.28], "Sn71": [1.88, 5.27, 3.01], "Sn73": [9.36, 5.69, 5.62], "Sn84": [4.66, 2.07, 7.53], "Sn87": [3.19, 10.34, 7.7], "Sn89": [4.14, 5.49, 8.53], "Sn93": [0.42, 8.23, 4.29], "Sn94": [9.6, 4.35, 1.21], "Sn100": [9.63, 1.19, 9.62], "Sn102": [7.13, 2.34, 5.42], "P105": [1.03, 7.02, 0.2]}}, {"charge": "−1", "unpaired_electrons": 0, "carriers": "some spread over the cell", "bonds_of_the_added_P": "O at 1.53, O at 1.54, O at 1.56, O at 1.58 Å", "unpaired_electrons_tried_in_either_method": [0, 2], "starts": {"HSE06": 1, "r²SCAN": 32}, "largest_force_ev_per_angstrom": 0.026, "relaxed_positions_of_atoms_that_moved_over_0.15_angstrom": {"O1": [1.91, 2.55, 5.79], "O5": [7.75, 6.99, 9.42], "O6": [4.21, 10.12, 9.52], "O8": [1.47, 6.91, 1.67], "O12": [10.63, 2.85, 10.69], "O13": [3.88, 3.89, 7.28], "O14": [6.1, 4.99, 8.96], "O17": [9.89, 7.6, 6.12], "O19": [5.24, 0.01, 7.69], "O21": [1.78, 8.1, 5.82], "O27": [10.7, 8.22, 0.22], "O30": [2.32, -0.32, 6.3], "O31": [0.73, 5.39, 10.65], "O36": [3.07, 1.33, 8.44], "O37": [5.14, 6.33, 6.71], "O40": [7.99, 6.3, 4.3], "O41": [9.46, 6.19, 1.78], "O44": [5.59, 3.66, 4.9], "O50": [2.53, 7.0, 10.25], "O51": [7.94, 0.29, 8.73], "O56": [9.62, 10.37, 10.51], "O59": [10.59, 4.76, 6.83], "O60": [10.3, 6.56, 8.84], "O61": [1.74, 9.23, 8.64], "O64": [2.39, 9.73, 0.67], "O65": [1.02, 0.69, 9.75], "O66": [8.21, 3.99, 5.32], "O67": [10.05, 10.28, 5.3], "O69": [0.3, 6.22, 3.97], "O70": [5.1, 6.42, 4.27], "Sn71": [1.88, 5.28, 3.02], "Sn73": [9.36, 5.7, 5.62], "Sn84": [4.67, 2.07, 7.53], "Sn87": [3.2, 10.34, 7.7], "Sn89": [4.13, 5.49, 8.54], "Sn93": [0.41, 8.25, 4.31], "Sn94": [9.6, 4.35, 1.21], "Sn100": [9.63, 1.19, 9.62], "Sn102": [7.16, 2.34, 5.42], "P105": [1.03, 7.02, 0.2]}}]}